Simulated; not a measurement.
{"formula": "Sr5Ca3Mn7FeO24", "space_group": "Cm", "property": "relaxed structure and formation energy", "method": {"name": "r²SCAN+U (U = 1.7 eV on Mn and 2.5 eV on Fe)", "program": "dft", "known_error": "On oxides and halides with a U in our tests, it missed measured formation enthalpies by 0.03 eV per atom and volumes by 1% on average. Its competing phases and elements may have used any of our builds. Put on one zero, their energies agreed within 0.13 meV per atom in nine of ten, but about one magnetic run in fifty ended in another state."}, "notes": ["The hull is built from a list of measured and predicted phases of these elements, in the same method. Most of those were relaxed by a learned potential and then loosely by DFT, which in a few left the potential's cell as it was.", "The energies of the metals with a U, and of O₂, F₂ and Cl₂, each have a shift that is fitted to measured formation enthalpies.", "The states at the Fermi level are averaged over about 0.1 eV.", "A label such as Sr1 counts that element's sites, in the structure's order.", "The formation energy is relative to fcc Sr (ferromagnetic in r²SCAN, unlike the real metal; the moments lower that metal by about 8 meV per Sr atom), fcc Ca, Mn's fitted energy, Fe's fitted energy and O₂'s fitted energy.", "r²SCAN+U can choose the wrong magnetic order, or give one to a crystal that really has none."], "caution": "Some of these results are doubtful; see the notes after them.", "values": {"formation_energy_eV_per_atom": -2.47, "energy_above_hull_meV_per_atom": 43, "band_gap_eV": 0.0, "states_at_fermi_level_per_eV_per_atom": 0.06, "unenhanced_sommerfeld_coefficient_mJ_per_K2_per_mol_of_atoms": 0.13, "density_g_per_cm3": 5.31, "volume_Å3_per_atom": 10.82, "magnetic_order": "ferrimagnetic", "kind_of_order_is_decided_in_this_method": true, "net_moment_μB_per_formula_unit": 7.04, "dimensions_of_bonding": 3, "is_polar": true, "nearest_neighbours_Å": {"Mn–O": 1.86, "Fe–O": 1.88, "Ca–O": 2.39, "Sr–O": 2.48}, "neighbours": {"Sr1, Sr2, Sr3 and Sr4": "12 O at 2.48 to 3.01 Å [SrO₁₂ cuboctahedron]", "Ca1 and Ca2": "12 O at 2.39 to 2.99 Å [CaO₁₂ cuboctahedron]", "Mn1, Mn2, Mn3, Mn4 and Mn5": "6 O at 1.86 to 1.92 Å [MnO₆ octahedron]", "Fe": "6 O (1 at 1.88, 4 at 1.91 and 1 at 1.92 Å) [FeO₆ octahedron]", "O1": "1 Mn at 1.91 Å, 1 Fe at 1.92 Å (Mn–O–Fe 169°) and 4 Sr (1 at 2.50, 2 at 2.69 and 1 at 2.87 Å)", "O2": "1 Mn at 1.86 Å, 1 Fe at 1.88 Å (Mn–O–Fe 167°), 1 Sr at 2.48 Å and 3 Ca (2 at 2.67 and 1 at 2.87 Å)", "O3": "2 Mn at 1.88 Å (162° apart), 3 Ca (1 at 2.40 and 2 at 2.69 Å) and 1 Sr at 3.01 Å", "O4 and O14": "2 Mn at 1.92 Å (166 to 167° apart) and 4 Sr at 2.49 to 2.90 Å", "O5": "1 Mn at 1.90 Å, 1 Fe at 1.91 Å (Mn–O–Fe 172°), 3 Sr (2 at 2.59 and 1 at 2.75 Å) and 1 Ca at 2.75 Å", "O6, O7 and O11": "2 Mn at 1.89 to 1.90 Å (168 to 169° apart), 2 Sr at 2.55 to 2.85 Å and 2 Ca at 2.50 to 2.79 Å", "O8, O9 and O10": "2 Mn at 1.90 to 1.92 Å (168 to 171° apart), 3 Sr at 2.56 to 2.87 Å and 1 Ca at 2.49 to 2.76 Å", "O12": "1 Mn at 1.89 Å, 1 Fe at 1.91 Å (Mn–O–Fe 167°), 2 Ca at 2.50 and 2.52 Å and 2 Sr at 2.84 and 2.85 Å", "O13": "2 Mn at 1.88 and 1.89 Å (162° apart), 3 Ca (1 at 2.39, 1 at 2.65 and 1 at 2.99 Å) and 1 Sr at 2.73 Å"}, "shortest_distances_of_other_pairs_Å": {"Ca–Mn": 3.24, "Ca–Fe": 3.25, "Sr–Mn": 3.26, "Sr–Fe": 3.27, "Mn–Mn": 3.72, "Mn–Fe": 3.72, "Sr–Ca": 3.76, "Sr–Sr": 3.77, "Ca–Ca": 3.77}, "lowest_mixture_of_other_formulas": [{"formula": "SrMnO3", "space_group": "C222_1", "share_of_atoms": 0.5, "formation_energy_eV_per_atom": -2.551, "structure_is_from": "the Materials Project"}, {"formula": "Ca2Mn3O8", "space_group": "C2/m", "share_of_atoms": 0.244, "formation_energy_eV_per_atom": -2.432, "structure_is_from": "the Materials Project"}, {"formula": "Ca2MnO4", "space_group": "I4_1/acd", "share_of_atoms": 0.131, "formation_energy_eV_per_atom": -2.784, "structure_is_from": "the Materials Project"}, {"formula": "SrFeO3", "space_group": "Pm-3m", "share_of_atoms": 0.125, "formation_energy_eV_per_atom": -2.236, "structure_is_from": "the Materials Project"}], "energy_above_that_mixture_meV_per_atom": 43}, "structure": {"cell": {"a": 10.755, "b": 10.678, "c": 7.537, "beta": 90}, "sites": [["Sr", "2a", 0.0008, 0, 0], ["Sr", "2a", 0.0001, 0, 0.4998], ["Sr", "2a", 0.5, 0, 0], ["Sr", "4b", 0.2483, 0.2508, 0.0001], ["Ca", "2a", 0.4973, 0, 0.4992], ["Ca", "4b", 0.2497, 0.2497, 0.4996], ["Mn", "2a", 0.2501, 0, 0.2529], ["Mn", "2a", 0.7478, 0, 0.2531], ["Mn", "2a", 0.7477, 0, 0.7467], ["Mn", "4b", 0.4997, 0.249, 0.2531], ["Mn", "4b", 0.4996, 0.2489, 0.747], ["Fe", "2a", 0.25, 0, 0.747], ["O", "2a", 0.2675, 0, 0.0009], ["O", "2a", 0.2306, 0, 0.4985], ["O", "2a", 0.7202, 0, 0.4999], ["O", "2a", 0.7695, 0, 0], ["O", "4b", 0.124, 0.1259, 0.7649], ["O", "4b", 0.1234, 0.3756, 0.2295], ["O", "4b", 0.1235, 0.3756, 0.77], ["O", "4b", 0.1245, 0.1254, 0.2337], ["O", "4b", 0.3709, 0.3721, 0.2786], ["O", "4b", 0.3708, 0.3722, 0.7215], ["O", "4b", 0.375, 0.1247, 0.2801], ["O", "4b", 0.3756, 0.1252, 0.7194], ["O", "4b", 0.5273, 0.2461, 0.4994], ["O", "4b", 0.4802, 0.2508, 0.0001]], "relaxed_in": "r²SCAN+U (U = 1.7 eV on Mn and 2.5 eV on Fe)", "before_relaxation": {"source": "a calculated one from the Materials Project", "space_group": "Cm", "cell": {"a": 10.932, "b": 10.935, "c": 7.728, "beta": 90.01}, "sites": [["Sr", "2a", 0, 0, 0], ["Sr", "2a", 0, 0, 0.5007], ["Sr", "2a", 0.4995, 0, 0.0001], ["Sr", "4b", 0.2498, 0.2498, 0.0002], ["Ca", "2a", 0.5, 0, 0.5004], ["Ca", "4b", 0.2496, 0.25, 0.5003], ["Mn", "2a", 0.2506, 0, 0.252], ["Mn", "2a", 0.7493, 0, 0.2521], ["Mn", "2a", 0.7493, 0, 0.7483], ["Mn", "4b", 0.4999, 0.2494, 0.2519], ["Mn", "4b", 0.4999, 0.2493, 0.7479], ["Fe", "2a", 0.2506, 0, 0.7479], ["O", "2a", 0.2506, 0, 0.0051], ["O", "2a", 0.2524, 0, 0.4955], ["O", "2a", 0.7461, 0, 0.5004], ["O", "2a", 0.7492, 0, 0.0004], ["O", "4b", 0.1238, 0.1288, 0.7458], ["O", "4b", 0.1245, 0.3753, 0.2582], ["O", "4b", 0.1247, 0.3757, 0.7427], ["O", "4b", 0.1263, 0.1272, 0.2554], ["O", "4b", 0.3729, 0.3732, 0.255], ["O", "4b", 0.3726, 0.3736, 0.7459], ["O", "4b", 0.3752, 0.1251, 0.2581], ["O", "4b", 0.3776, 0.1269, 0.744], ["O", "4b", 0.4999, 0.2465, 0.4998], ["O", "4b", 0.4997, 0.2495, 0.0012]]}}, "notes_on_the_results": {"notes": ["DFT reaches this structure both by itself and after a learned potential has taken the relaxation's first steps. No distortion of lower symmetry was looked for, except any that an order of spins or orbitals brings, so the crystal may be unstable against one.", "Through its 12 O, each Sr shares faces with 2 to 6 Sr, 0 to 4 Ca, 7 Mn and 1 Fe, and corners with 4 to 8 Sr and 4 to 8 Ca. Through its 12 O, Ca1 shares faces with 2 Sr, 4 Ca, 7 Mn and 1 Fe, and corners with 12 Sr. Through its 12 O, Ca2 shares faces with 4 Sr, 2 Ca, 7 Mn and 1 Fe, and corners with 8 Sr and 4 Ca. Through their 6 O, Mn1 and Mn5 each share faces with 5 Sr and 3 Ca, and corners with 4 Mn (Mn–O–Mn 162 to 171°) and 2 Fe. Through their 6 O, Mn2 to Mn4 each share faces with 5 Sr and 3 Ca, and corners with 6 Mn (Mn–O–Mn 162 to 171°). Through its 6 O, Fe shares faces with 5 Sr and 3 Ca, and corners with 6 Mn.", "No other structure of this formula was found to lie lower.", "Occupations of the d shells' natural orbitals, out of 1 for each spin, with U = 2.5 eV on Fe and 1.7 eV on Mn: Mn1, majority 0.99 × 3, 0.53, 0.45 and minority 0.30, 0.29, 0.15 × 3; Mn2, majority 0.99 × 3, 0.46 × 2 and minority 0.31 × 2, 0.16 × 3; Mn3, majority 0.99 × 3, 0.46, 0.45 and minority 0.31 × 2, 0.17, 0.16 × 2; Mn4, majority 0.99 × 3, 0.46, 0.45 and minority 0.31 × 2, 0.17, 0.16 × 2. Other sites are left out.", "The electrons with a U may settle in several states, and this is the lowest that a search found in this cell.", "The crystal comes out as a metal with its U, which suits insulators: a U favours moments, and an order of charges or orbitals that would open a gap can be missed."]}, "run_times": {"relaxation_and_ground_state": ["The learned potential PET-OMat, first guess at the structure, which DFT may not use (40 atoms): 12 s on 4 vCPUs (Intel Xeon).", "r²SCAN+U single point, 85 runs: from 11 s (40 atoms, 18 k-points, spin-polarised, light settings) to 4.6 min (40 atoms, 200 k-points, spin-polarised) on 16 vCPUs, summing to 84 min.", "r²SCAN+U search for the lowest filling of the orbitals, 3 runs (40 atoms, 8 k-points, spin-polarised, light settings): 94 s to 6.6 min each on 4 vCPUs (Intel Xeon), summing to 13 min.", "r²SCAN+U relaxation, 3 runs (40 atoms, spin-polarised): from 38 s (32 k-points, 7 steps) to 3.0 min (96 k-points, 6 steps) on 16 vCPUs, summing to 5.1 min.", "r²SCAN+U single point with band energies, 2 runs (40 atoms, 200 k-points, spin-polarised): 2.8 min (bands at 131 k-points) and 4.3 min (bands at 13 k-points) on 16 vCPUs.", "Together these used 26 vCPU-hours."]}}